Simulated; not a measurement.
{"formula": "Ca6Au5Ga", "space_group": "Immm", "property": "Mössbauer parameters", "of": {"nucleus": "197Au"}, "method": {"name": "r²SCAN", "program": "dft", "known_error": "Those of linear gold(I) were 11 to 38% too small, and those of square-planar gold(III) up to 1.9 mm/s off, most of all where the measured one is near zero."}, "notes": ["Spin–orbit coupling is left out, which can move the gradients at and beside Au. In our tests it moved some heavy elements' by next to nothing, and Bi's in Bi₂Se₃ by over half.", "The line was fitted to shifts from −1.47 to +2.45 mm/s, so one outside that range may be further off."], "caution": "Some of these results are doubtful; see the notes after them.", "values": {"sites": {"Au1": {"isomer_shift_mm_per_s": null, "quadrupole_splitting_mm_per_s": -1.15, "Vzz_1e21_V_per_m2": -10.3, "asymmetry": 0.59, "Vzz_axis": "along b"}, "Au2": {"isomer_shift_mm_per_s": null, "quadrupole_splitting_mm_per_s": 0.21}, "Au3": {"isomer_shift_mm_per_s": null, "quadrupole_splitting_mm_per_s": 0.6, "Vzz_1e21_V_per_m2": 5.62, "asymmetry": 0.02, "Vzz_axis": "along b"}}}, "structure": {"cell": {"a": 5.095, "b": 7.231, "c": 15.357}, "sites": [["Ca", "4g", 0, 0.2482, 0], ["Ca", "8l", 0, 0.2503, 0.3321], ["Au", "2b", 0, 0.5, 0.5], ["Au", "4i", 0, 0, 0.1667], ["Au", "4j", 0.5, 0, 0.3376], ["Ga", "2c", 0.5, 0.5, 0]], "relaxed_in": "r²SCAN", "starting_structure": "a calculated one from the Alexandria database"}, "ground_state": {"method": "r²SCAN", "program": "dft", "energy_above_hull_meV_per_atom": 46, "magnetic_order": "none"}, "notes_on_the_results": {"notes": ["The parameters are for atoms at rest. Velocities are for the γ ray of 77.3 keV. The splitting has the sign of eQVzz, for the ground level's tabulated quadrupole moment Q of +547 mb (Stone, IAEA, INDC(NDS)-0833, 2021). A site's number counts its element's sites in the structure's order.", "At Au1 the isomer shift comes out as +6.36 mm/s.", "At Au1, a coarser mesh of k-points changes the quadrupole splitting by 0.12 mm/s.", "At Au2 the isomer shift comes out as +6.67 mm/s.", "At Au2, a coarser mesh of k-points changes the quadrupole splitting by 0.08 mm/s.", "So its gradient, in 10²¹ V/m², isn't given as a value: Vzz = +1.89 along a and η = 0.65.", "At Au3 the isomer shift comes out as +6.23 mm/s.", "At Au3, a coarser mesh of k-points changes the quadrupole splitting by 0.07 mm/s.", "By Löwdin's projections in the DFT code, Au1's d orbitals hold 9.70 electrons, and dxy + dx²−y² − (dxz + dyz)/2 − dz² is +0.01, with z along the axis of Vzz; Au2's d orbitals hold 9.71 electrons, and dxy + dx²−y² − (dxz + dyz)/2 − dz² is 0.00, with z along the axis of Vzz; Au3's d orbitals hold 9.69 electrons, and dxy + dx²−y² − (dxz + dyz)/2 − dz² is 0.00, with z along the axis of Vzz. These counts move charge from anions to cations, so they compare only between sites with like neighbours, and to about 0.03 electron. A positive imbalance makes Vzz more positive, but uneven p orbitals, which aren't counted, often outweigh it.", "The isomer shift is against a source in Pt, from the density at the nucleus by a straight line that is fitted to the measured shifts of 12 sites. It misses those by nearly a fifth of their range, so the shift isn't given as a value.", "The remaining notes are on the crystal's structure and ground state.", "The crystal's relaxation began in space group C2/m with 12 atoms in the primitive cell, and ended within 0.03 Å of the higher symmetry of space group Immm."]}, "run_times": {"this_property": ["r²SCAN single point with electric field gradients (12 atoms, 648 k-points): 92 s on 4 vCPUs (Intel Xeon).", "r²SCAN single point with electric field gradients on a coarser k-mesh as a check (12 atoms, 320 k-points): 72 s on 4 vCPUs (Intel Xeon).", "r²SCAN single point (12 atoms, 320 k-points): 19 s on 16 vCPUs (AMD EPYC).", "Together these used 16 vCPU-minutes."]}}